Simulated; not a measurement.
{"formula": "LiZn(CO3)(OH)", "space_group": "Pmn2_1", "property": "vacancy", "of": {"defect": "O vacancy", "site": ["O", "2a", 0, 0.5258, 0.9436], "charge": 0}, "method": {"name": "r²SCAN supercell, relaxed in a fixed cell", "program": "dft", "known_error": "In 25 pure metals the vacancy's energy was 0.3 eV from the measured one on average and up to 1.1 eV off, and O's in twelve oxides 0.8 eV and up to 1.9; no alloy or metallic compound was checked, and of magnetic compounds only two oxides, whose O vacancies were 0.3 and 0.9 eV too high."}, "notes": ["It is in a supercell of 96 atoms that repeats every 10.6 Å.", "In the compound the chemical potential of O is at most its element's, and wherever it is lower, the vacancy costs less by as much.", "Only the neutral defect was calculated, though in a crystal with a gap a charged one may cost less.", "An element's sites are numbered in the order in which the structure lists them.", "The remaining notes are on the crystal's structure and ground state.", "The gap in r²SCAN is typically 20 to 30% too narrow, by our tests."], "structure": {"cell": {"a": 3.305, "b": 5.292, "c": 9.531}, "sites": [["Li", "2a", 0, 0.1668, 0], ["Zn", "2a", 0, 0.4295, 0.338], ["H", "2a", 0, 0.6283, 0.029], ["C", "2a", 0, 0.9413, 0.2715], ["O", "2a", 0, 0.1485, 0.1996], ["O", "2a", 0, 0.5258, 0.9436], ["O", "2a", 0, 0.728, 0.2079], ["O", "2a", 0, 0.9549, 0.4061]], "relaxed_in": "r²SCAN", "starting_structure": "a calculated one from the Open Quantum Materials Database"}, "values": {"formation_energy_with_its_atom_put_in_its_element_eV": 3.75, "the_same_with_no_atom_moved_eV": 5.97, "element_as": "O₂ molecules", "change_of_net_moment_muB": 0.0}, "ground_state": {"method": "r²SCAN", "program": "dft", "energy_above_hull_meV_per_atom": 0, "magnetic_order": "none"}, "notes_on_the_results": {"notes": ["Of the sites that DFT relaxed, the cheapest is O2.", "Relaxing moves the nearest atom, H, by 0.74 Å inwards. The distances that shorten by 0.4 Å or more, to under 3.6 Å, are 2 H–Zn from 2.48 to 1.67 Å, 2 H–O from 3.96 to 2.96 Å, 2 C–H from 4.22 to 3.35 Å and 4 H–O from 3.72 to 3.09 Å.", "The crystal's gap in r²SCAN is 4.51 eV, and the vacancy leaves no level deep in it, and no free electrons or holes. Its filled levels lie in the valence band or near it, so any electrons that it frees lie that low, which doesn't rule out a deep donor.", "A learned potential (PET-OMat) gave DFT its first guesses, and found no other low minimum by pushing the atoms around this vacancy. From the undistorted crystal, DFT reached the same energy. Also relaxed: O1 from its first guess, 0.55 eV higher (its largest move is O's 1.26 Å, its shortest new contact is Li–O at 1.87 Å and its highest filled level lies about 0.8 eV above the valence band); O3, 0.58 eV higher (its largest move is Zn's 0.50 Å, its shortest new contact is C–Zn at 2.11 Å and its highest filled level lies about 0.4 eV above the valence band); O1 from the undistorted crystal, 0.71 eV higher (its largest move is O's 0.71 Å, its shortest new contact is C–Zn at 2.08 Å and its highest filled level lies about 0.4 eV above the valence band). A further site was relaxed only with that potential, which puts O4 higher, though it can misrank them."]}, "run_times": {"this_property": ["The learned potential PET-OMat, relaxations of a supercell with a vacancy (95 atoms, 4 defect positions): 2.5 min on 16 vCPUs (Intel Xeon).", "r²SCAN relaxation in a fixed cell, 7 runs (9 k-points): from 26 s (96 atoms, 6 steps) to 49 s (95 atoms, 11 steps) on 16 vCPUs (AMD EPYC), summing to 4.2 min.", "r²SCAN single point, 16 runs (95 atoms): from 17 s (9 k-points) to 43 s (3×3×3 k-mesh) on 16 vCPUs, summing to 8.4 min.", "r²SCAN single point, 2 runs (16 atoms): 10 s (54 k-points) and 18 s (162 k-points) on 4 vCPUs (AMD EPYC).", "Together these used 4.1 vCPU-hours.", "Its runs, timed or not, include those on the perfect crystal, but not any shared ones behind its element's energy."]}}